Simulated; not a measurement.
{"material": "amorphous Sr₀.₈Mg₀.₂O₁ on 4H-SiC", "family": "amorphous insulators on GaN and silicon carbide", "design": {"channel": "4H-SiC", "host": "Sr", "guest": "Mg", "share": 0.2, "nitrogen": 0}, "what": "one periodic stack of amorphous Sr₀.₈Mg₀.₂O₁ and 4H-SiC(0001), with two interfaces", "formula": "Mg10Sr40C120H24O62Si120", "method": "Quenched from the melt with the learned potential PET-MAD, and partly relaxed in r²SCAN with the channel's inner planes held. The barriers use this stack's line-up, HSE06 edges for the channel, and dielectric-dependent PBE0 edges for the vibrating glass. The channel is two mirrored halves, whose backs are capped with hydrogen and face each other across a gap.", "check_against_measurements": {"summary": "Barriers for holes were compared with 18 photoemission values from three groups, mostly of simple oxides on GaN. A change of insulator within one group's values was 0.63 eV off, against 1.03 eV for predicting no change, but among the metal oxides alone it was hardly better than predicting no change. Barriers for electrons failed the same check (1.6 eV off, no better than no change), and oxynitrides, the interface's own dipole and the other properties are unchecked.", "properties": {"barrier for holes": {"bar": "missed, with an error in a change of 0.63 eV, where 0.5 was allowed and predicting no change gives 1.03", "least_change_taken_as_resolved": "0.65 eV"}}, "failed": {"barrier for electrons": "an error in a change of 1.63 eV, against a bar of 0.50 and 1.60 for predicting no change"}}, "known_limit": "Against 12 measured cases on GaN and SiC, ten of this method's conduction edges were within about 0.8 eV, as often high as low. MgO's was about 3 eV too low, and that of an oxide of Al and Ti 1.5 eV too high. So a change in the barrier for electrons between insulators was no better than predicting none.", "caveats": ["By our own rule, a cell is partly crystallised if its cations' strongest Bragg peak is over half a perfect crystal's. Glassy ones have 0.15 to 0.4 of it, and some lie between.", "The hybrid's gaps of these glasses can miss those of real films by about 2 eV either way. Silica's is 9.9 eV against a measured 8.9 (Afanas'ev and Stesmans, 2000), and MgO's barriers on GaN are 2.3 eV for holes and 0.1 for electrons, against a measured 1.2 and 2.8 (Supardan and colleagues, 2019)."], "quench_ps": 13.8, "partly_crystallised": false, "strongest_bragg_peak_of_the_cations": 0.213, "barriers_ev": {"electrons": -0.148, "holes": 1.59}, "r2scan_gap_at_one_k_point_ev": 1.253, "largest_force_left_ev_angstrom": 0.056, "structure_from_learned_potential": {"lattice_angstrom": [[9.228, 5.328, 0.0], [-9.228, 5.328, 0.0], [0.0, 0.0, 50.817]], "sites_fractional": [["Si", 0.0042, 0.5017, 0.5407], ["Si", 0.1667, 0.8353, 0.5319], ["Si", 0.9943, 0.0019, 0.5414], ["Si", 0.1646, 0.3323, 0.5294], ["Si", 0.335, 0.6713, 0.5389], ["Si", 0.3292, 0.1661, 0.5419], ["Si", 0.4965, 0.4964, 0.5417], ["Si", 0.664, 0.8305, 0.5416], ["Si", 0.5033, 0.0033, 0.5408], ["Si", 0.6648, 0.3348, 0.5403], ["Si", 0.8368, 0.6647, 0.5418], ["Si", 0.8329, 0.1709, 0.5405], ["C", 0.1667, 0.668, 0.5263], ["C", 0.3345, 0.0029, 0.5274], ["C", 0.1642, 0.1639, 0.527], ["C", 0.3329, 0.5014, 0.5266], ["C", 0.5011, 0.8355, 0.5271], ["C", 0.4951, 0.3309, 0.5278], ["C", 0.6665, 0.6638, 0.5286], ["C", 0.8301, 0.0005, 0.5279], ["C", 0.6666, 0.1689, 0.5272], ["C", 0.8363, 0.5, 0.5277], ["C", 0.999, 0.8362, 0.5276], ["C", 0.999, 0.335, 0.5259], ["Si", 0.1663, 0.6665, 0.489], ["Si", 0.3351, 0.0017, 0.4895], ["Si", 0.1663, 0.1651, 0.4892], ["Si", 0.3352, 0.5014, 0.489], ["Si", 0.5013, 0.8345, 0.4902], ["Si", 0.4995, 0.3332, 0.4906], ["Si", 0.6667, 0.6656, 0.491], ["Si", 0.8318, 0.9996, 0.4906], ["Si", 0.6666, 0.1666, 0.4903], ["Si", 0.8332, 0.4998, 0.4906], ["Si", 0.9982, 0.8333, 0.4896], ["Si", 0.998, 0.3333, 0.4888], ["C", 0.1667, 0.5, 0.4774], ["C", 0.3333, 0.8333, 0.4774], ["C", 0.1667, 1.0, 0.4774], ["C", 0.3333, 0.3333, 0.4774], ["C", 0.5, 0.6667, 0.4774], ["C", 0.5, 0.1667, 0.4774], ["C", 0.6667, 0.5, 0.4774], ["C", 0.8333, 0.8333, 0.4774], ["C", 0.6667, 1.0, 0.4774], ["C", 0.8333, 0.3333, 0.4774], ["C", 0.0, 0.6667, 0.4774], ["C", 0.0, 0.1667, 0.4774], ["Si", 0.1667, 0.5, 0.4402], ["Si", 0.3333, 0.8333, 0.4402], ["Si", 0.1667, 1.0, 0.4402], ["Si", 0.3333, 0.3333, 0.4402], ["Si", 0.5, 0.6667, 0.4402], ["Si", 0.5, 0.1667, 0.4402], ["Si", 0.6667, 0.5, 0.4402], ["Si", 0.8333, 0.8333, 0.4402], ["Si", 0.6667, 1.0, 0.4402], ["Si", 0.8333, 0.3333, 0.4402], ["Si", 0.0, 0.6667, 0.4402], ["Si", 0.0, 0.1667, 0.4402], ["C", 0.1667, 0.6667, 0.4278], ["C", 0.3333, 0.0, 0.4278], ["C", 0.1667, 0.1667, 0.4278], ["C", 0.3333, 0.5, 0.4278], ["C", 0.5, 0.8333, 0.4278], ["C", 0.5, 0.3333, 0.4278], ["C", 0.6667, 0.6667, 0.4278], ["C", 0.8333, 0.0, 0.4278], ["C", 0.6667, 0.1667, 0.4278], ["C", 0.8333, 0.5, 0.4278], ["C", 0.0, 0.8333, 0.4278], ["C", 0.0, 0.3333, 0.4278], ["Si", 0.1667, 0.6667, 0.3906], ["Si", 0.3333, 0.0, 0.3906], ["Si", 0.1667, 0.1667, 0.3906], ["Si", 0.3333, 0.5, 0.3906], ["Si", 0.5, 0.8333, 0.3906], ["Si", 0.5, 0.3333, 0.3906], ["Si", 0.6667, 0.6667, 0.3906], ["Si", 0.8333, 0.0, 0.3906], ["Si", 0.6667, 0.1667, 0.3906], ["Si", 0.8333, 0.5, 0.3906], ["Si", 0.0, 0.8333, 0.3906], ["Si", 0.0, 0.3333, 0.3906], ["C", 1.0, 0.5, 0.3784], ["C", 0.1667, 0.8333, 0.3784], ["C", 0.0, 0.0, 0.3784], ["C", 0.1667, 0.3333, 0.3784], ["C", 0.3333, 0.6667, 0.3784], ["C", 0.3333, 0.1667, 0.3784], ["C", 0.5, 0.5, 0.3784], ["C", 0.6667, 0.8333, 0.3784], ["C", 0.5, 1.0, 0.3784], ["C", 0.6667, 0.3333, 0.3784], ["C", 0.8333, 0.6667, 0.3784], ["C", 0.8333, 0.1667, 0.3784], ["Si", 1.0, 0.5, 0.3411], ["Si", 0.1667, 0.8333, 0.3411], ["Si", 0.0, 0.0, 0.3411], ["Si", 0.1667, 0.3333, 0.3411], ["Si", 0.3333, 0.6667, 0.3411], ["Si", 0.3333, 0.1667, 0.3411], ["Si", 0.5, 0.5, 0.3411], ["Si", 0.6667, 0.8333, 0.3411], ["Si", 0.5, 1.0, 0.3411], ["Si", 0.6667, 0.3333, 0.3411], ["Si", 0.8333, 0.6667, 0.3411], ["Si", 0.8333, 0.1667, 0.3411], ["C", 0.1667, 0.6667, 0.3287], ["C", 0.3333, 0.0, 0.3287], ["C", 0.1667, 0.1667, 0.3287], ["C", 0.3333, 0.5, 0.3287], ["C", 0.5, 0.8333, 0.3287], ["C", 0.5, 0.3333, 0.3287], ["C", 0.6667, 0.6667, 0.3287], ["C", 0.8333, 0.0, 0.3287], ["C", 0.6667, 0.1667, 0.3287], ["C", 0.8333, 0.5, 0.3287], ["C", 0.0, 0.8333, 0.3287], ["C", 0.0, 0.3333, 0.3287], ["H", 0.1667, 0.6667, 0.3076], ["H", 0.3333, 0.0, 0.3076], ["H", 0.1667, 0.1667, 0.3076], ["H", 0.3333, 0.5, 0.3076], ["H", 0.5, 0.8333, 0.3076], ["H", 0.5, 0.3333, 0.3076], ["H", 0.6667, 0.6667, 0.3076], ["H", 0.8333, 0.0, 0.3076], ["H", 0.6667, 0.1667, 0.3076], ["H", 0.8333, 0.5, 0.3076], ["H", 0.0, 0.8333, 0.3076], ["H", 0.0, 0.3333, 0.3076], ["Si", 0.0006, 0.5053, 0.999], ["Si", 0.1642, 0.8318, 0.9978], ["Si", 0.9993, 0.999, 0.9979], ["Si", 0.1686, 0.3356, 0.0111], ["Si", 0.3317, 0.6675, 0.9988], ["Si", 0.3367, 0.166, 0.0074], ["Si", 0.4957, 0.494, 0.9972], ["Si", 0.6666, 0.8329, 0.9988], ["Si", 0.5071, 0.0053, 0.9976], ["Si", 0.6698, 0.3322, 0.9994], ["Si", 0.8347, 0.6673, 0.9987], ["Si", 0.8394, 0.1689, 0.9984], ["C", 0.1668, 0.6686, 0.0121], ["C", 0.3345, 0.9983, 0.0117], ["C", 0.1675, 0.1657, 0.0125], ["C", 0.3365, 0.5021, 0.0128], ["C", 0.4994, 0.8345, 0.0114], ["C", 0.5018, 0.3336, 0.0125], ["C", 0.6633, 0.6622, 0.011], ["C", 0.8359, 0.001, 0.0117], ["C", 0.6715, 0.1676, 0.0119], ["C", 0.8338, 0.5005, 0.0124], ["C", 0.0007, 0.8352, 0.0117], ["C", 0.0019, 0.3371, 0.013], ["Si", 0.1662, 0.6675, 0.049], ["Si", 0.3339, 0.9986, 0.0497], ["Si", 0.1658, 0.1649, 0.051], ["Si", 0.3357, 0.5027, 0.0504], ["Si", 0.5002, 0.8343, 0.0487], ["Si", 0.5018, 0.3346, 0.05], ["Si", 0.6662, 0.6659, 0.0485], ["Si", 0.8328, 0.9991, 0.0488], ["Si", 0.6677, 0.166, 0.0489], ["Si", 0.8339, 0.5007, 0.0491], ["Si", 0.999, 0.8327, 0.0488], ["Si", 0.9986, 0.3343, 0.0504], ["C", 0.1667, 0.5, 0.0618], ["C", 0.3333, 0.8333, 0.0618], ["C", 0.1667, 1.0, 0.0618], ["C", 0.3333, 0.3333, 0.0618], ["C", 0.5, 0.6667, 0.0618], ["C", 0.5, 0.1667, 0.0618], ["C", 0.6667, 0.5, 0.0618], ["C", 0.8333, 0.8333, 0.0618], ["C", 0.6667, 1.0, 0.0618], ["C", 0.8333, 0.3333, 0.0618], ["C", 0.0, 0.6667, 0.0618], ["C", 0.0, 0.1667, 0.0618], ["Si", 0.1667, 0.5, 0.0991], ["Si", 0.3333, 0.8333, 0.0991], ["Si", 0.1667, 1.0, 0.0991], ["Si", 0.3333, 0.3333, 0.0991], ["Si", 0.5, 0.6667, 0.0991], ["Si", 0.5, 0.1667, 0.0991], ["Si", 0.6667, 0.5, 0.0991], ["Si", 0.8333, 0.8333, 0.0991], ["Si", 0.6667, 1.0, 0.0991], ["Si", 0.8333, 0.3333, 0.0991], ["Si", 0.0, 0.6667, 0.0991], ["Si", 0.0, 0.1667, 0.0991], ["C", 0.1667, 0.6667, 0.1115], ["C", 0.3333, 0.0, 0.1115], ["C", 0.1667, 0.1667, 0.1115], ["C", 0.3333, 0.5, 0.1115], ["C", 0.5, 0.8333, 0.1115], ["C", 0.5, 0.3333, 0.1115], ["C", 0.6667, 0.6667, 0.1115], ["C", 0.8333, 0.0, 0.1115], ["C", 0.6667, 0.1667, 0.1115], ["C", 0.8333, 0.5, 0.1115], ["C", 0.0, 0.8333, 0.1115], ["C", 0.0, 0.3333, 0.1115], ["Si", 0.1667, 0.6667, 0.1487], ["Si", 0.3333, 0.0, 0.1487], ["Si", 0.1667, 0.1667, 0.1487], ["Si", 0.3333, 0.5, 0.1487], ["Si", 0.5, 0.8333, 0.1487], ["Si", 0.5, 0.3333, 0.1487], ["Si", 0.6667, 0.6667, 0.1487], ["Si", 0.8333, 0.0, 0.1487], ["Si", 0.6667, 0.1667, 0.1487], ["Si", 0.8333, 0.5, 0.1487], ["Si", 0.0, 0.8333, 0.1487], ["Si", 0.0, 0.3333, 0.1487], ["C", 1.0, 0.5, 0.1609], ["C", 0.1667, 0.8333, 0.1609], ["C", 0.0, 0.0, 0.1609], ["C", 0.1667, 0.3333, 0.1609], ["C", 0.3333, 0.6667, 0.1609], ["C", 0.3333, 0.1667, 0.1609], ["C", 0.5, 0.5, 0.1609], ["C", 0.6667, 0.8333, 0.1609], ["C", 0.5, 1.0, 0.1609], ["C", 0.6667, 0.3333, 0.1609], ["C", 0.8333, 0.6667, 0.1609], ["C", 0.8333, 0.1667, 0.1609], ["Si", 1.0, 0.5, 0.1982], ["Si", 0.1667, 0.8333, 0.1982], ["Si", 0.0, 0.0, 0.1982], ["Si", 0.1667, 0.3333, 0.1982], ["Si", 0.3333, 0.6667, 0.1982], ["Si", 0.3333, 0.1667, 0.1982], ["Si", 0.5, 0.5, 0.1982], ["Si", 0.6667, 0.8333, 0.1982], ["Si", 0.5, 1.0, 0.1982], ["Si", 0.6667, 0.3333, 0.1982], ["Si", 0.8333, 0.6667, 0.1982], ["Si", 0.8333, 0.1667, 0.1982], ["C", 0.1667, 0.6667, 0.2106], ["C", 0.3333, 0.0, 0.2106], ["C", 0.1667, 0.1667, 0.2106], ["C", 0.3333, 0.5, 0.2106], ["C", 0.5, 0.8333, 0.2106], ["C", 0.5, 0.3333, 0.2106], ["C", 0.6667, 0.6667, 0.2106], ["C", 0.8333, 0.0, 0.2106], ["C", 0.6667, 0.1667, 0.2106], ["C", 0.8333, 0.5, 0.2106], ["C", 0.0, 0.8333, 0.2106], ["C", 0.0, 0.3333, 0.2106], ["H", 0.1667, 0.6667, 0.2317], ["H", 0.3333, 0.0, 0.2317], ["H", 0.1667, 0.1667, 0.2317], ["H", 0.3333, 0.5, 0.2317], ["H", 0.5, 0.8333, 0.2317], ["H", 0.5, 0.3333, 0.2317], ["H", 0.6667, 0.6667, 0.2317], ["H", 0.8333, 0.0, 0.2317], ["H", 0.6667, 0.1667, 0.2317], ["H", 0.8333, 0.5, 0.2317], ["H", 0.0, 0.8333, 0.2317], ["H", 0.0, 0.3333, 0.2317], ["Sr", 0.8215, 0.8562, 0.789], ["O", 0.9944, 0.0088, 0.5726], ["Sr", 0.4764, 0.5396, 0.8281], ["O", 0.3057, 0.1488, 0.5733], ["O", 0.1343, 0.9919, 0.8465], ["Mg", 0.809, 0.544, 0.6566], ["Sr", 0.6684, 0.4358, 0.7858], ["O", 0.1692, 0.8365, 0.9664], ["O", 0.1662, 0.3659, 0.9109], ["O", 0.4058, 0.3294, 0.8024], ["O", 0.596, 0.1776, 0.8054], ["O", 0.9206, 0.1447, 0.8724], ["Sr", 0.4895, 0.2369, 0.9307], ["O", 0.8926, 0.6624, 0.8071], ["O", 0.6023, 0.8995, 0.7669], ["Sr", 0.1436, 0.3894, 0.9541], ["Sr", 0.1983, 0.5444, 0.703], ["O", 0.3684, 0.9743, 0.7353], ["O", 0.8275, 0.1378, 0.7018], ["Sr", 0.5644, 0.9366, 0.7223], ["O", 0.7167, 0.468, 0.9182], ["O", 0.3259, 0.6615, 0.57], ["Sr", 0.6648, 0.6602, 0.9367], ["Sr", 0.2354, 0.3516, 0.7741], ["O", 0.4443, 0.3063, 0.8852], ["Sr", 0.49, 0.4717, 0.725], ["O", 0.2597, 0.5617, 0.6269], ["Sr", 0.8523, 0.6699, 0.727], ["O", 0.3402, 0.5792, 0.7422], ["O", 0.6223, 0.4287, 0.636], ["O", 0.0033, 0.0746, 0.6356], ["Mg", 0.8258, 0.4892, 0.9498], ["Sr", 0.2012, 0.8762, 0.6999], ["Sr", 0.6754, 0.6297, 0.6025], ["O", 0.6226, 0.3156, 0.7432], ["Sr", 0.0275, 0.4013, 0.878], ["O", 0.0634, 0.6446, 0.7248], ["Sr", 0.4754, 0.9004, 0.8138], ["O", 0.3651, 0.776, 0.6843], ["O", 0.5107, 0.1909, 0.6872], ["Mg", 0.0912, 0.8152, 0.8215], ["O", 0.4989, 0.0099, 0.5722], ["Mg", 0.6684, 0.4568, 0.8808], ["O", 0.248, 0.9879, 0.9172], ["O", 0.9991, 0.1182, 0.7743], ["Mg", 0.1821, 0.5434, 0.8245], ["O", 0.9832, 0.8938, 0.7069], ["O", 0.6687, 0.835, 0.9674], ["Mg", 0.4429, 0.1765, 0.723], ["Mg", 0.4941, 0.6882, 0.7681], ["Mg", 0.0691, 0.9036, 0.9412], ["O", 0.6593, 0.3416, 0.5718], ["Sr", 0.8609, 0.874, 0.6627], ["O", 0.9327, 0.7277, 0.6377], ["Sr", 0.03, 0.1598, 0.8301], ["O", 0.6301, 0.6058, 0.8652], ["O", 0.7623, 0.9844, 0.8215], ["O", 0.6626, 0.3345, 0.9682], ["O", 0.2468, 0.4507, 0.8503], ["O", 0.7025, 0.5304, 0.6906], ["Mg", 0.519, 0.3681, 0.6703], ["O", 0.7917, 0.4051, 0.8597], ["Sr", 0.7118, 0.1562, 0.8502], ["Sr", 0.4074, 0.1807, 0.8425], ["Sr", 0.0356, 0.1107, 0.7259], ["O", 0.923, 0.9002, 0.9143], ["Sr", 0.7728, 0.3395, 0.7042], ["O", 0.8436, 0.6657, 0.9669], ["Sr", 0.1339, 0.1253, 0.8941], ["O", 0.3741, 0.4227, 0.6839], ["O", 0.4699, 0.486, 0.573], ["O", 0.3289, 0.9425, 0.6285], ["Sr", 0.4459, 0.6246, 0.6568], ["O", 0.4571, 0.9935, 0.8563], ["O", 0.9948, 0.4964, 0.9672], ["O", 0.8601, 0.6724, 0.573], ["O", 0.7353, 0.1721, 0.6299], ["O", 0.0237, 0.02, 0.9666], ["Sr", 0.5344, 0.0189, 0.6576], ["Sr", 0.8416, 0.3878, 0.6009], ["Sr", 0.2301, 0.866, 0.8756], ["O", 0.352, 0.6309, 0.7989], ["Sr", 0.3733, 0.8323, 0.9377], ["O", 0.4669, 0.4651, 0.9661], ["Sr", 0.1065, 0.9584, 0.6082], ["O", 0.5081, 0.019, 0.9662], ["O", 0.8739, 0.1924, 0.9676], ["Sr", 0.2225, 0.7276, 0.7624], ["Sr", 0.7623, 0.8572, 0.8753], ["O", 0.6462, 0.6349, 0.7637], ["O", 0.5639, 0.7901, 0.9094], ["Sr", 0.4017, 0.5171, 0.8906], ["O", 0.1131, 0.6628, 0.8432], ["Mg", 0.9138, 0.5194, 0.8307], ["Sr", 0.7897, 0.1602, 0.7837], ["Sr", 0.9448, 0.2453, 0.6568], ["Sr", 0.4903, 0.1866, 0.6036], ["O", 0.2505, 0.8882, 0.797], ["Sr", 0.8131, 0.0227, 0.6028], ["O", 0.0331, 0.5007, 0.5716], ["Sr", 0.7956, 0.0112, 0.9354], ["O", 0.6563, 0.8244, 0.5733], ["O", 0.8513, 0.2004, 0.5715], ["O", 0.6433, 0.8181, 0.6353], ["O", 0.9827, 0.3795, 0.8148], ["Sr", 0.4569, 0.8226, 0.6017], ["O", 0.3173, 0.6427, 0.9677], ["Sr", 0.223, 0.4306, 0.5892], ["Sr", 0.3784, 0.114, 0.7764], ["Sr", 0.1443, 0.6876, 0.6409], ["O", 0.9511, 0.4764, 0.6661], ["O", 0.3018, 0.2299, 0.7392]]}, "structure_after_r2scan": {"lattice_angstrom": [[9.228, 5.328, 0.0], [-9.228, 5.328, 0.0], [0.0, 0.0, 50.817]], "sites_fractional": [["Si", 0.0007, 0.4989, 0.5415], ["Si", 0.1665, 0.8336, 0.532], ["Si", 0.996, 0.0009, 0.5408], ["Si", 0.1641, 0.3307, 0.5296], ["Si", 0.3325, 0.6682, 0.5387], ["Si", 0.3294, 0.1642, 0.5411], ["Si", 0.496, 0.4946, 0.541], ["Si", 0.6631, 0.8272, 0.5408], ["Si", 0.5018, 0.9987, 0.5407], ["Si", 0.6647, 0.3336, 0.5411], ["Si", 0.8381, 0.6671, 0.5416], ["Si", 0.8321, 0.1649, 0.5408], ["C", 0.1641, 0.6651, 0.5266], ["C", 0.3346, 0.0007, 0.5271], ["C", 0.1647, 0.1637, 0.5266], ["C", 0.3325, 0.4998, 0.5262], ["C", 0.4997, 0.8323, 0.527], ["C", 0.4965, 0.3297, 0.5278], ["C", 0.6664, 0.662, 0.5283], ["C", 0.8301, 0.9975, 0.5277], ["C", 0.6666, 0.1672, 0.5279], ["C", 0.8346, 0.4993, 0.5283], ["C", 0.9998, 0.8356, 0.5271], ["C", 0.9976, 0.3325, 0.5265], ["Si", 0.1657, 0.666, 0.4892], ["Si", 0.335, 0.001, 0.4895], ["Si", 0.1664, 0.1653, 0.4891], ["Si", 0.3349, 0.501, 0.4889], ["Si", 0.5008, 0.8339, 0.4902], ["Si", 0.5, 0.3329, 0.4907], ["Si", 0.6668, 0.6649, 0.4909], ["Si", 0.8318, 0.9991, 0.4906], ["Si", 0.6666, 0.1663, 0.4907], ["Si", 0.833, 0.4997, 0.4909], ["Si", 0.9985, 0.8333, 0.4895], ["Si", 0.9977, 0.3328, 0.4891], ["C", 0.1667, 0.5, 0.4774], ["C", 0.3333, 0.8333, 0.4774], ["C", 0.1667, 1.0, 0.4774], ["C", 0.3333, 0.3333, 0.4774], ["C", 0.5, 0.6667, 0.4774], ["C", 0.5, 0.1667, 0.4774], ["C", 0.6667, 0.5, 0.4774], ["C", 0.8333, 0.8333, 0.4774], ["C", 0.6667, 1.0, 0.4774], ["C", 0.8333, 0.3333, 0.4774], ["C", 0.0, 0.6667, 0.4774], ["C", 0.0, 0.1667, 0.4774], ["Si", 0.1667, 0.5, 0.4402], ["Si", 0.3333, 0.8333, 0.4402], ["Si", 0.1667, 1.0, 0.4402], ["Si", 0.3333, 0.3333, 0.4402], ["Si", 0.5, 0.6667, 0.4402], ["Si", 0.5, 0.1667, 0.4402], ["Si", 0.6667, 0.5, 0.4402], ["Si", 0.8333, 0.8333, 0.4402], ["Si", 0.6667, 1.0, 0.4402], ["Si", 0.8333, 0.3333, 0.4402], ["Si", 0.0, 0.6667, 0.4402], ["Si", 0.0, 0.1667, 0.4402], ["C", 0.1667, 0.6667, 0.4278], ["C", 0.3333, 0.0, 0.4278], ["C", 0.1667, 0.1667, 0.4278], ["C", 0.3333, 0.5, 0.4278], ["C", 0.5, 0.8333, 0.4278], ["C", 0.5, 0.3333, 0.4278], ["C", 0.6667, 0.6667, 0.4278], ["C", 0.8333, 0.0, 0.4278], ["C", 0.6667, 0.1667, 0.4278], ["C", 0.8333, 0.5, 0.4278], ["C", 0.0, 0.8333, 0.4278], ["C", 0.0, 0.3333, 0.4278], ["Si", 0.1667, 0.6667, 0.3906], ["Si", 0.3333, 0.0, 0.3906], ["Si", 0.1667, 0.1667, 0.3906], ["Si", 0.3333, 0.5, 0.3906], ["Si", 0.5, 0.8333, 0.3906], ["Si", 0.5, 0.3333, 0.3906], ["Si", 0.6667, 0.6667, 0.3906], ["Si", 0.8333, 0.0, 0.3906], ["Si", 0.6667, 0.1667, 0.3906], ["Si", 0.8333, 0.5, 0.3906], ["Si", 0.0, 0.8333, 0.3906], ["Si", 0.0, 0.3333, 0.3906], ["C", 1.0, 0.5, 0.3784], ["C", 0.1667, 0.8333, 0.3784], ["C", 0.0, 0.0, 0.3784], ["C", 0.1667, 0.3333, 0.3784], ["C", 0.3333, 0.6667, 0.3784], ["C", 0.3333, 0.1667, 0.3784], ["C", 0.5, 0.5, 0.3784], ["C", 0.6667, 0.8333, 0.3784], ["C", 0.5, 1.0, 0.3784], ["C", 0.6667, 0.3333, 0.3784], ["C", 0.8333, 0.6667, 0.3784], ["C", 0.8333, 0.1667, 0.3784], ["Si", 1.0, 0.5, 0.3411], ["Si", 0.1667, 0.8333, 0.3411], ["Si", 0.0, 0.0, 0.3411], ["Si", 0.1667, 0.3333, 0.3411], ["Si", 0.3333, 0.6667, 0.3411], ["Si", 0.3333, 0.1667, 0.3411], ["Si", 0.5, 0.5, 0.3411], ["Si", 0.6667, 0.8333, 0.3411], ["Si", 0.5, 1.0, 0.3411], ["Si", 0.6667, 0.3333, 0.3411], ["Si", 0.8333, 0.6667, 0.3411], ["Si", 0.8333, 0.1667, 0.3411], ["C", 0.1667, 0.6667, 0.3287], ["C", 0.3333, 0.0, 0.3287], ["C", 0.1667, 0.1667, 0.3287], ["C", 0.3333, 0.5, 0.3287], ["C", 0.5, 0.8333, 0.3287], ["C", 0.5, 0.3333, 0.3287], ["C", 0.6667, 0.6667, 0.3287], ["C", 0.8333, 0.0, 0.3287], ["C", 0.6667, 0.1667, 0.3287], ["C", 0.8333, 0.5, 0.3287], ["C", 0.0, 0.8333, 0.3287], ["C", 0.0, 0.3333, 0.3287], ["H", 0.1667, 0.6667, 0.3076], ["H", 0.3333, 0.0, 0.3076], ["H", 0.1667, 0.1667, 0.3076], ["H", 0.3333, 0.5, 0.3076], ["H", 0.5, 0.8333, 0.3076], ["H", 0.5, 0.3333, 0.3076], ["H", 0.6667, 0.6667, 0.3076], ["H", 0.8333, 0.0, 0.3076], ["H", 0.6667, 0.1667, 0.3076], ["H", 0.8333, 0.5, 0.3076], ["H", 0.0, 0.8333, 0.3076], ["H", 0.0, 0.3333, 0.3076], ["Si", 0.9997, 0.5037, 0.999], ["Si", 0.1644, 0.8297, 0.9984], ["Si", 0.9986, 0.997, 0.9979], ["Si", 0.1681, 0.3345, 0.0106], ["Si", 0.3303, 0.6651, 0.9989], ["Si", 0.3361, 0.1652, 0.0074], ["Si", 0.4936, 0.4909, 0.9975], ["Si", 0.6651, 0.8315, 0.9982], ["Si", 0.5052, 0.0044, 0.9977], ["Si", 0.6686, 0.3306, 0.9998], ["Si", 0.8345, 0.6659, 0.9985], ["Si", 0.8378, 0.1668, 0.9983], ["C", 0.1662, 0.6664, 0.0123], ["C", 0.3337, 0.9975, 0.0118], ["C", 0.1663, 0.1644, 0.0126], ["C", 0.3357, 0.5008, 0.013], ["C", 0.4987, 0.8334, 0.011], ["C", 0.5013, 0.3322, 0.0128], ["C", 0.663, 0.6615, 0.0105], ["C", 0.8344, 0.9989, 0.0114], ["C", 0.6706, 0.1662, 0.0119], ["C", 0.8332, 0.4996, 0.0123], ["C", 0.0002, 0.8335, 0.0117], ["C", 0.001, 0.3352, 0.0128], ["Si", 0.1659, 0.6669, 0.049], ["Si", 0.3339, 0.9987, 0.0497], ["Si", 0.1655, 0.1646, 0.0512], ["Si", 0.3353, 0.5023, 0.0504], ["Si", 0.5, 0.8341, 0.0484], ["Si", 0.5016, 0.334, 0.0501], ["Si", 0.6661, 0.6656, 0.0482], ["Si", 0.8323, 0.9984, 0.0486], ["Si", 0.6676, 0.1656, 0.0488], ["Si", 0.8339, 0.5006, 0.049], ["Si", 0.9986, 0.8322, 0.0487], ["Si", 0.9986, 0.3342, 0.0503], ["C", 0.1667, 0.5, 0.0618], ["C", 0.3333, 0.8333, 0.0618], ["C", 0.1667, 1.0, 0.0618], ["C", 0.3333, 0.3333, 0.0618], ["C", 0.5, 0.6667, 0.0618], ["C", 0.5, 0.1667, 0.0618], ["C", 0.6667, 0.5, 0.0618], ["C", 0.8333, 0.8333, 0.0618], ["C", 0.6667, 1.0, 0.0618], ["C", 0.8333, 0.3333, 0.0618], ["C", 0.0, 0.6667, 0.0618], ["C", 0.0, 0.1667, 0.0618], ["Si", 0.1667, 0.5, 0.0991], ["Si", 0.3333, 0.8333, 0.0991], ["Si", 0.1667, 1.0, 0.0991], ["Si", 0.3333, 0.3333, 0.0991], ["Si", 0.5, 0.6667, 0.0991], ["Si", 0.5, 0.1667, 0.0991], ["Si", 0.6667, 0.5, 0.0991], ["Si", 0.8333, 0.8333, 0.0991], ["Si", 0.6667, 1.0, 0.0991], ["Si", 0.8333, 0.3333, 0.0991], ["Si", 0.0, 0.6667, 0.0991], ["Si", 0.0, 0.1667, 0.0991], ["C", 0.1667, 0.6667, 0.1115], ["C", 0.3333, 0.0, 0.1115], ["C", 0.1667, 0.1667, 0.1115], ["C", 0.3333, 0.5, 0.1115], ["C", 0.5, 0.8333, 0.1115], ["C", 0.5, 0.3333, 0.1115], ["C", 0.6667, 0.6667, 0.1115], ["C", 0.8333, 0.0, 0.1115], ["C", 0.6667, 0.1667, 0.1115], ["C", 0.8333, 0.5, 0.1115], ["C", 0.0, 0.8333, 0.1115], ["C", 0.0, 0.3333, 0.1115], ["Si", 0.1667, 0.6667, 0.1487], ["Si", 0.3333, 0.0, 0.1487], ["Si", 0.1667, 0.1667, 0.1487], ["Si", 0.3333, 0.5, 0.1487], ["Si", 0.5, 0.8333, 0.1487], ["Si", 0.5, 0.3333, 0.1487], ["Si", 0.6667, 0.6667, 0.1487], ["Si", 0.8333, 0.0, 0.1487], ["Si", 0.6667, 0.1667, 0.1487], ["Si", 0.8333, 0.5, 0.1487], ["Si", 0.0, 0.8333, 0.1487], ["Si", 0.0, 0.3333, 0.1487], ["C", 1.0, 0.5, 0.1609], ["C", 0.1667, 0.8333, 0.1609], ["C", 0.0, 0.0, 0.1609], ["C", 0.1667, 0.3333, 0.1609], ["C", 0.3333, 0.6667, 0.1609], ["C", 0.3333, 0.1667, 0.1609], ["C", 0.5, 0.5, 0.1609], ["C", 0.6667, 0.8333, 0.1609], ["C", 0.5, 1.0, 0.1609], ["C", 0.6667, 0.3333, 0.1609], ["C", 0.8333, 0.6667, 0.1609], ["C", 0.8333, 0.1667, 0.1609], ["Si", 1.0, 0.5, 0.1982], ["Si", 0.1667, 0.8333, 0.1982], ["Si", 0.0, 0.0, 0.1982], ["Si", 0.1667, 0.3333, 0.1982], ["Si", 0.3333, 0.6667, 0.1982], ["Si", 0.3333, 0.1667, 0.1982], ["Si", 0.5, 0.5, 0.1982], ["Si", 0.6667, 0.8333, 0.1982], ["Si", 0.5, 1.0, 0.1982], ["Si", 0.6667, 0.3333, 0.1982], ["Si", 0.8333, 0.6667, 0.1982], ["Si", 0.8333, 0.1667, 0.1982], ["C", 0.1667, 0.6667, 0.2106], ["C", 0.3333, 0.0, 0.2106], ["C", 0.1667, 0.1667, 0.2106], ["C", 0.3333, 0.5, 0.2106], ["C", 0.5, 0.8333, 0.2106], ["C", 0.5, 0.3333, 0.2106], ["C", 0.6667, 0.6667, 0.2106], ["C", 0.8333, 0.0, 0.2106], ["C", 0.6667, 0.1667, 0.2106], ["C", 0.8333, 0.5, 0.2106], ["C", 0.0, 0.8333, 0.2106], ["C", 0.0, 0.3333, 0.2106], ["H", 0.1667, 0.6667, 0.2317], ["H", 0.3333, 0.0, 0.2317], ["H", 0.1667, 0.1667, 0.2317], ["H", 0.3333, 0.5, 0.2317], ["H", 0.5, 0.8333, 0.2317], ["H", 0.5, 0.3333, 0.2317], ["H", 0.6667, 0.6667, 0.2317], ["H", 0.8333, 0.0, 0.2317], ["H", 0.6667, 0.1667, 0.2317], ["H", 0.8333, 0.5, 0.2317], ["H", 0.0, 0.8333, 0.2317], ["H", 0.0, 0.3333, 0.2317], ["Sr", 0.7908, 0.8089, 0.792], ["O", 0.0014, 0.0073, 0.5721], ["Sr", 0.4456, 0.4933, 0.8291], ["O", 0.3055, 0.145, 0.5724], ["O", 0.1067, 0.9495, 0.8471], ["Mg", 0.8076, 0.4903, 0.6576], ["Sr", 0.6368, 0.388, 0.7878], ["O", 0.1709, 0.8314, 0.9671], ["O", 0.1485, 0.3399, 0.9118], ["O", 0.3729, 0.2813, 0.804], ["O", 0.5599, 0.1259, 0.8073], ["O", 0.8974, 0.1097, 0.875], ["Sr", 0.4803, 0.2201, 0.9332], ["O", 0.8655, 0.6171, 0.8081], ["O", 0.5774, 0.8539, 0.7689], ["Sr", 0.1392, 0.3844, 0.9547], ["Sr", 0.1723, 0.504, 0.7019], ["O", 0.3441, 0.9313, 0.7369], ["O", 0.7996, 0.0893, 0.706], ["Sr", 0.5423, 0.8962, 0.724], ["O", 0.7093, 0.4525, 0.9181], ["O", 0.3167, 0.6521, 0.5697], ["Sr", 0.6554, 0.6479, 0.9374], ["Sr", 0.2057, 0.3084, 0.7755], ["O", 0.4229, 0.2777, 0.8866], ["Sr", 0.4605, 0.4256, 0.7261], ["O", 0.2729, 0.548, 0.6254], ["Sr", 0.8252, 0.6195, 0.7299], ["O", 0.3141, 0.535, 0.7425], ["O", 0.6217, 0.3727, 0.6368], ["O", 0.9882, 0.0186, 0.6372], ["Mg", 0.8219, 0.4832, 0.9499], ["Sr", 0.1728, 0.8315, 0.7022], ["Sr", 0.6702, 0.5825, 0.6025], ["O", 0.6002, 0.2788, 0.7448], ["Sr", 0.0028, 0.3658, 0.8791], ["O", 0.037, 0.5954, 0.7262], ["Sr", 0.4433, 0.8541, 0.8157], ["O", 0.3401, 0.7427, 0.6832], ["O", 0.4965, 0.1572, 0.6897], ["Mg", 0.0629, 0.7685, 0.823], ["O", 0.4946, 0.9968, 0.5722], ["Mg", 0.6462, 0.4246, 0.8812], ["O", 0.2372, 0.9669, 0.9177], ["O", 0.9718, 0.0702, 0.7775], ["Mg", 0.153, 0.4995, 0.8257], ["O", 0.954, 0.8434, 0.7092], ["O", 0.6666, 0.8332, 0.9667], ["Mg", 0.4216, 0.135, 0.7251], ["Mg", 0.4663, 0.643, 0.7692], ["Mg", 0.0594, 0.8836, 0.9425], ["O", 0.66, 0.3398, 0.573], ["Sr", 0.8484, 0.8106, 0.6624], ["O", 0.9243, 0.6699, 0.6374], ["Sr", 0.0061, 0.119, 0.8318], ["O", 0.6091, 0.5724, 0.8648], ["O", 0.7351, 0.9422, 0.8246], ["O", 0.6595, 0.3328, 0.9686], ["O", 0.2173, 0.4053, 0.8514], ["O", 0.702, 0.4904, 0.6907], ["Mg", 0.5171, 0.3362, 0.6712], ["O", 0.7536, 0.3547, 0.8596], ["Sr", 0.6804, 0.1045, 0.8534], ["Sr", 0.3869, 0.1405, 0.8443], ["Sr", 1.0, 0.0571, 0.7291], ["O", 0.9162, 0.8752, 0.915], ["Sr", 0.7575, 0.2989, 0.7075], ["O", 0.845, 0.6643, 0.9666], ["Sr", 0.1288, 0.1056, 0.8952], ["O", 0.3762, 0.3951, 0.683], ["O", 0.4679, 0.4821, 0.5723], ["O", 0.3156, 0.9109, 0.6267], ["Sr", 0.4416, 0.601, 0.6577], ["O", 0.4217, 0.9451, 0.858], ["O", 0.9929, 0.4935, 0.9672], ["O", 0.8668, 0.6862, 0.5729], ["O", 0.7211, 0.1177, 0.6315], ["O", 0.0232, 0.0163, 0.9665], ["Sr", 0.5068, 0.9947, 0.6582], ["Sr", 0.8301, 0.3434, 0.6023], ["Sr", 0.1938, 0.8252, 0.8777], ["O", 0.3208, 0.5829, 0.7997], ["Sr", 0.3765, 0.8272, 0.938], ["O", 0.4611, 0.4565, 0.9665], ["Sr", 0.0821, 0.9027, 0.6049], ["O", 0.5032, 0.0193, 0.9662], ["O", 0.8714, 0.1887, 0.9674], ["Sr", 0.1962, 0.6779, 0.7636], ["Sr", 0.7512, 0.8235, 0.8759], ["O", 0.6152, 0.5864, 0.766], ["O", 0.5493, 0.7577, 0.9085], ["Sr", 0.3857, 0.4939, 0.8914], ["O", 0.0817, 0.615, 0.8455], ["Mg", 0.884, 0.473, 0.8316], ["Sr", 0.7594, 0.1117, 0.7865], ["Sr", 0.9166, 0.178, 0.6602], ["Sr", 0.474, 0.1591, 0.6026], ["O", 0.2198, 0.8363, 0.7981], ["Sr", 0.8149, 0.9906, 0.6025], ["O", 0.019, 0.4906, 0.5727], ["Sr", 0.8127, 0.0088, 0.9355], ["O", 0.6534, 0.8156, 0.5723], ["O", 0.8489, 0.1809, 0.5722], ["O", 0.6456, 0.7591, 0.633], ["O", 0.9559, 0.3379, 0.8149], ["Sr", 0.4639, 0.8031, 0.6012], ["O", 0.3159, 0.6375, 0.9678], ["Sr", 0.2217, 0.4181, 0.5877], ["Sr", 0.3414, 0.0645, 0.7785], ["Sr", 0.1463, 0.6577, 0.6406], ["O", 0.9521, 0.4252, 0.6683], ["O", 0.2726, 0.1845, 0.74]]}, "definitions": "The barrier for holes is the channel's valence edge less the insulator's, and that for electrons is the insulator's conduction edge less the channel's. By our own rule, the glass's valence edge passes over one filled level for every 20 anions, which in oxides usually puts it 0.2 to 0.7 eV under the highest, and with nitrogen can put it further. Its conduction edge passes over up to as many empty levels that are spread over fewer than ten atoms.", "run_times": ["r²SCAN and HSE06 on the channel's crystal (8 atoms): 8 s on 16 vCPUs (Intel Xeon).", "melt, quench and vibrations of the glass with PET-MAD, 6 runs (110 atoms): 1,701 to 2,383 s each on 4 vCPUs (AMD EPYC).", "r²SCAN relaxation of the glass in the DFT code, 6 runs (110 atoms): 141 to 866 s each on 16 vCPUs (AMD EPYC, Intel Xeon).", "levels of the glass in the DFT code, once with HSE06 and twice with dielectric-dependent PBE0, 6 runs (110 atoms): 374 to 1,524 s each on 16 vCPUs (AMD EPYC, Intel Xeon).", "melt and quench of the insulator on the channel with PET-MAD, 10 runs (280 atoms): 1,104 to 1,965 s each on 16 vCPUs (AMD EPYC).", "r²SCAN relaxation of the stack in the DFT code, 10 runs (376 atoms): 377 to 716 s each on 16 vCPUs (Intel Xeon)."]}